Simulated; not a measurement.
{"formula": "C11H20N2O", "space_group": "P2_1", "property": "spin–orbit splittings at the band edges", "method": {"name": "r²SCAN with spin–orbit coupling", "program": "dft", "known_error": "In our tests on 11 semiconductors with no atom heavier than tellurium, r²SCAN's split-off energies were typically 5% under the measured ones (in Carrier and Wei, arXiv:cond-mat/0403409), while its gaps are usually too narrow, and its spin splittings have had only one test against measurement (Sakano et al., arXiv:1205.3005)."}, "notes": ["The bands, and so the gap, were made self-consistent with spin–orbit coupling, with no atom moved.", "Coordinates of k are in the reciprocal axes of the conventional cell.", "The remaining notes are on the crystal's structure and ground state.", "In a crystal of molecules, the gap in r²SCAN+rVV10 was typically 35 to 45% narrower than by G₀W₀ in our tests."], "values": {"r²SCAN_gap_without_the_coupling_eV": 4.98, "r²SCAN_gap_with_the_coupling_eV": 4.97, "valence_top_at": "near k = (0, 0.33, 0)", "conduction_bottom_at": "zone-boundary point k = (0, 0, 0.5)", "valence_spin_splitting_meV": 0, "conduction_spin_splitting_meV": 0, "conduction_spin_splitting_coefficient_α_eV_Å": "under 0.05"}, "structure": {"cell": {"a": 6.067, "b": 8.733, "c": 9.664, "beta": 92.3}, "sites": [["C", "2a", 0.0172, 0, 0.3511], ["C", "2a", 0.0385, 0.3341, 0.6822], ["C", "2a", 0.0733, 0.2178, 0.0935], ["C", "2a", 0.0723, 0.4623, 0.2132], ["C", "2a", 0.1423, 0.7556, 0.6966], ["C", "2a", 0.2414, 0.2827, 0.6063], ["C", "2a", 0.313, 0.2378, 0.0562], ["C", "2a", 0.3118, 0.491, 0.1801], ["C", "2a", 0.3659, 0.5568, 0.6016], ["C", "2a", 0.3747, 0.407, 0.049], ["C", "2a", 0.4329, 0.3927, 0.635], ["H", "2a", 0.0402, 0.014, 0.8661], ["H", "2a", 0.0357, 0.7655, 0.9901], ["H", "2a", 0.03, 0.0975, 0.1033], ["H", "2a", 0.0327, 0.5134, 0.3117], ["H", "2a", 0.0652, 0.0088, 0.4617], ["H", "2a", 0.0686, 0.321, 0.7942], ["H", "2a", 0.1047, 0.7638, 0.3475], ["H", "2a", 0.1573, 0.0393, 0.294], ["H", "2a", 0.202, 0.2824, 0.4944], ["H", "2a", 0.2875, 0.1654, 0.635], ["H", "2a", 0.2902, 0.4593, 0.9583], ["H", "2a", 0.3284, 0.5678, 0.4895], ["H", "2a", 0.3386, 0.1818, 0.9568], ["H", "2a", 0.3371, 0.6146, 0.169], ["H", "2a", 0.4196, 0.1799, 0.1342], ["H", "2a", 0.4185, 0.4522, 0.267], ["H", "2a", 0.4289, 0.8622, 0.4284], ["H", "2a", 0.4882, 0.3856, 0.7445], ["H", "2a", 0.4482, 0.9187, 0.9663], ["H", "2a", 0.4982, 0.6375, 0.627], ["O", "2a", 0.2601, 0.8516, 0.6424], ["N", "2a", 0.0298, 0.2983, 0.2221], ["N", "2a", 0.1734, 0.6003, 0.6791]], "relaxed_in": "r²SCAN+rVV10", "starting_structure": "a measured one from the Crystallography Open Database"}, "ground_state": {"method": "r²SCAN+rVV10", "program": "dft", "energy_above_hull_meV_per_atom": 94, "magnetic_order": "none"}, "notes_on_the_results": {"notes": ["Without the coupling, neither edge is a threefold level that lies clear of the other bands, so no split-off energy is given.", "Spins at the valence edge: the band's two branches lie within 1 meV of each other. The edge lies 0.120 Å⁻¹ from the zone-boundary point k = (0, 0.5, 0), where time reversal makes them meet, and 14 meV higher than the band there. That is more than the splitting, so the edge has been moved by something else, and no linear coefficient describes it.", "Spins at the conduction edge: the band's two branches lie within 1 meV of each other. Near the zone-boundary point k = (0, 0, 0.5) they have no splitting that is linear in k, or one with a coefficient under 0.05 eV Å.", "The remaining notes are on the crystal's structure and ground state.", "Its volume ends 7% smaller than in the measured structure from which it began. The calculation leaves out thermal and zero-point expansion."]}, "run_times": {"this_property": ["r²SCAN single point, 2 runs (68 atoms): 7 s (24 k-points) and 21 s (72 k-points) on 16 vCPUs (AMD EPYC).", "r²SCAN single point with band energies, 2 runs (68 atoms, 24 k-points): 12 s (bands at 27 k-points) and 21 s (bands at 57 k-points) on 16 vCPUs (AMD EPYC).", "r²SCAN+SOC single point with band energies (68 atoms, 24 k-points, with a search for the band edges over many further k-points): 1.9 min on 16 vCPUs (AMD EPYC).", "Together these used 47 vCPU-minutes."]}}